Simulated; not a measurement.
{"formula": "WCo", "space_group": "P6_3/mmc", "property": "a calculation that gave no result", "of": {"calculation": "the spins' linear response", "settings": {"transition": "Néel", "functional": "r2SCAN"}}, "method": {"name": "the spins' linear response, for the crystal as relaxed in r²SCAN", "program": "dft"}, "notes": ["The remaining notes are on the crystal's structure and ground state.", "r²SCAN puts the magnetic metals Cr, Fe and Co too low in energy beside many of their compounds, so one that has been made can seem unstable, most of all where that element is among its competing phases."], "caution": "The crystal's structure or ground state is in some doubt; see the notes after the results.", "structure": {"cell": {"a": 4.819, "c": 7.713}, "sites": [["W", "2a", 0, 0, 0], ["W", "4f", "1/3", "2/3", 0.0741], ["Co", "6h", 0.8249, 0.6498, 0.25]], "relaxed_in": "r²SCAN", "starting_structure": "a calculated one from the Open Quantum Materials Database"}, "ground_state": {"method": "r²SCAN", "program": "dft", "energy_above_hull_meV_per_atom": 137, "magnetic_order": "antiferromagnetic", "kind_of_order_is_decided_in_this_method": false}, "notes_on_the_results": {"notes": ["The calculation in r²SCAN gave no ordering temperature. On the response's finer mesh some of its spins lose over half of their moment, which makes it another magnetic state, so there are no values.", "The remaining notes are on the crystal's structure and ground state.", "Another structure of this formula, one built by analogy with a form of MoCo, in space group R-3m, lies 40 meV per atom below the crystal.", "The magnetic order is undecided, since the lowest states are too close to rank with confidence. DFT often gives a metal weak moments that the real one lacks, so this one's may not be real."]}, "run_times": {"this_calculation": ["r²SCAN single point (12 atoms, 144 k-points, spin-polarised, light settings): 29 s on 4 vCPUs (Intel Xeon).", "r²SCAN single point with exchange couplings (12 atoms, 700 k-points, spin-polarised): 1.8 h on 16 vCPUs (Intel Xeon).", "Together these used 29 vCPU-hours."]}}